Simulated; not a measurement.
{"formula": "BaGaIrO6", "space_group": "P312", "property": "Mössbauer parameters", "of": {"nucleus": "193Ir"}, "method": {"name": "r²SCAN", "program": "dft", "known_error": "These runs use the DFT code's usual PAW data, as the ground state did."}, "notes": ["The hyperfine field rests on the calculated magnetic order, leaves out its orbital and dipolar parts, which can be as large, and isn't given as a value. It has hardly been tested at this nucleus, and may be several times off.", "Spin–orbit coupling is left out, which can move the gradients at and beside Ir. In our tests it moved some heavy elements' by next to nothing, and Bi's in Bi₂Se₃ by over half.", "The gradients are those of the magnetic state, whose order, uneven filling of the orbitals or slight distortion can give a site a gradient or an asymmetry that the structure's symmetry forbids.", "The gradient at Ir depends on how its open d shell is filled, which spin–orbit coupling, left out here, can change. In our tests on four salts of Fe with nearly degenerate d orbitals, the splittings were mostly 1.6 to 3 times too large.", "The remaining notes are on the crystal's structure and ground state.", "The magnetic orders were compared without spin–orbit coupling, which is strong on Ir, and can change which is lowest.", "r²SCAN can choose the wrong magnetic order, or give one to a crystal that really has none."], "caution": "The crystal's structure or ground state is in some doubt; see the notes after the results.", "values": {"sites": {"Ir": {"isomer_shift_mm_per_s": 1.61, "quadrupole_splitting_mm_per_s": -3.9, "Vzz_1e21_V_per_m2": -25.2, "asymmetry": 0.18, "Vzz_axis": "at 79° to its shortest bond (to O)", "contact_hyperfine_field_T": null}}}, "structure": {"cell": {"a": 5.2, "c": 5.69}, "sites": [["Ba", "1a", 0, 0, 0], ["Ga", "1d", "1/3", "2/3", 0.5], ["Ir", "1f", "2/3", "1/3", 0.5], ["O", "6l", 0.3986, 0.0117, 0.6914]], "relaxed_in": "r²SCAN", "starting_structure": "a calculated one from the Alexandria database"}, "ground_state": {"method": "r²SCAN", "program": "dft", "energy_above_hull_meV_per_atom": 83, "magnetic_order": "antiferromagnetic", "kind_of_order_is_decided_in_this_method": false}, "notes_on_the_results": {"notes": ["The parameters are for atoms at rest. Velocities are for the γ ray of 73 keV. The splitting has the sign of eQVzz, for the ground level's tabulated quadrupole moment Q of +751 mb (Stone, IAEA, INDC(NDS)-0833, 2021).", "At Ir the calculation gives a contact hyperfine field of size 54.2 T.", "By Löwdin's projections in the DFT code, Ir's d orbitals hold 6.45 electrons, and dxy + dx²−y² − (dxz + dyz)/2 − dz² is −0.27, with z along the axis of Vzz. These counts move charge from anions to cations, so they compare only between sites with like neighbours, and to about 0.03 electron. A positive imbalance makes Vzz more positive, but uneven p orbitals, which aren't counted, often outweigh it.", "The isomer shift is against Ir metal, from the density at the nucleus by a straight line that is fitted to the measured shifts of 7 sites. So few sites make the known error itself unsure, and five of them are complex ions, which we calculated in salts of our own choice.", "The remaining notes are on the crystal's structure and ground state.", "The magnetic order is undecided, since the states that were compared may fill their orbitals differently.", "In its magnetic order, a distortion strains the crystal by up to 2.9% and shifts atoms by up to 0.10 Å, which is averaged out in the structure that is given.", "Without a U, the gap in r²SCAN of a compound with moments on an open d shell can be several times too narrow.", "We don't give the band gap with spin–orbit coupling, which is in doubt."]}, "run_times": {"this_property": ["r²SCAN single point with electric field gradients (36 atoms, 75 k-points, spin-polarised): 48 s on 16 vCPUs (Intel Xeon).", "r²SCAN single point (36 atoms, 75 k-points, spin-polarised): 2.6 min on 16 vCPUs (AMD EPYC).", "Together these used 54 vCPU-minutes."]}}